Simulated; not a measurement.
{"formula": "C3H8AgN5O2", "space_group": "P2_1", "property": "spin–orbit splittings at the band edges", "method": {"name": "r²SCAN with spin–orbit coupling", "program": "dft", "known_error": "In our tests on 11 semiconductors with no atom heavier than tellurium, r²SCAN's split-off energies were typically 5% under the measured ones (in Carrier and Wei, arXiv:cond-mat/0403409), while its gaps are usually too narrow, and its spin splittings have had only one test against measurement (Sakano et al., arXiv:1205.3005)."}, "notes": ["The bands, and so the gap, were made self-consistent with spin–orbit coupling, with no atom moved.", "Coordinates of k are in the reciprocal axes of the conventional cell.", "The remaining notes are on the crystal's structure and ground state.", "r²SCAN+rVV10 puts Cu's and Ag's filled d levels too high, so such a compound's gap is typically 0.6 to 1.1 eV too narrow, and can close."], "caution": "The crystal's structure or ground state is in some doubt; see the notes after the results.", "structure": {"cell": {"a": 3.551, "b": 11.623, "c": 8.718, "beta": 94.81}, "sites": [["Ag", "2a", 0.0295, 0.0014, 0.2982], ["C", "2a", 0.4, 0.9211, 0.8226], ["C", "2a", 0.4197, 0.5627, 0.3737], ["C", "2a", 0.4557, 0.5347, 0.2185], ["O", "2a", 0.2274, 0.7076, 0.146], ["O", "2a", 0.2694, 0.8532, 0.7206], ["N", "2a", 0.094, 0.3373, 0.608], ["N", "2a", 0.183, 0.1566, 0.19], ["N", "2a", 0.3621, 0.6105, 0.1082], ["N", "2a", 0.3829, 0.5954, 0.4976], ["N", "2a", 0.4206, 0.897, 0.9726], ["H", "2a", 0.004, 0.7224, 0.7971], ["H", "2a", 0.0086, 0.7708, 0.3306], ["H", "2a", 0.0167, 0.8327, 0.5039], ["H", "2a", 0.2256, 0.1497, 0.0765], ["H", "2a", 0.3767, 0.3248, 0.6081], ["H", "2a", 0.4282, 0.1844, 0.2466], ["H", "2a", 0.3236, 0.8215, 0.0163], ["H", "2a", 0.5454, 0.9551, 0.0468]], "relaxed_in": "r²SCAN+rVV10", "starting_structure": "a measured one from the Crystallography Open Database"}, "values": {"r²SCAN_gap_without_the_coupling_eV": 2.33, "r²SCAN_gap_with_the_coupling_eV": 2.32, "valence_top_at": "zone-boundary point k = (0.5, 0, 0)", "conduction_bottom_at": "near k = (0.5, 0, −0.36)", "valence_spin_splitting_meV": 0, "valence_spin_splitting_coefficient_α_eV_Å": "under 0.05", "conduction_spin_splitting_meV": 1, "conduction_spin_splitting_coefficient_α_eV_Å": "under 0.05"}, "ground_state": {"method": "r²SCAN+rVV10", "program": "dft", "energy_above_hull_meV_per_atom": 240, "magnetic_order": "none"}, "notes_on_the_results": {"notes": ["Without the coupling, neither edge is a threefold level that lies clear of the other bands, so no split-off energy is given.", "Spins at the valence edge: the band's two branches lie within 1 meV of each other. Near the zone-boundary point k = (0.5, 0, 0) they have no splitting that is linear in k, or one with a coefficient under 0.05 eV Å. The fit gives about 0.014, which is too small to be resolved here.", "Spins at the conduction edge: the band's two branches lie within 1 meV of each other. Near the zone-boundary point k = (0.5, 0, −0.5) they have no splitting that is linear in k, or one with a coefficient under 0.05 eV Å. The fit gives about 0.005, which is too small to be resolved here.", "The remaining notes are on the crystal's structure and ground state.", "Its volume ends 10% smaller and its cell's a ends 7% shorter than in the measured structure from which it began. The calculation leaves out thermal and zero-point expansion."]}, "run_times": {"this_property": ["r²SCAN single point (38 atoms, 24 k-points): 21 s on 4 vCPUs (AMD EPYC).", "r²SCAN single point (38 atoms, 132 k-points): 17 s on 16 vCPUs (AMD EPYC).", "r²SCAN single point with band energies, 2 runs (38 atoms, 24 k-points): 16 s (bands at 50 k-points) and 20 s (bands at 93 k-points) on 16 vCPUs (AMD EPYC).", "r²SCAN+SOC single point with band energies (38 atoms, 24 k-points, with a search for the band edges over many further k-points): 95 s on 16 vCPUs (AMD EPYC).", "Together these used 41 vCPU-minutes."]}}